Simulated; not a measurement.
{"formula": "Ba7Sc6Al2O19", "space_group": "P6_3/mmc", "property": "band gap under pressure", "method": {"name": "r²SCAN, from cells of slightly less and more volume with the shape and atoms relaxed, at 0 K", "program": "dft", "known_error": "In our tests of r²SCAN on nine mostly stiff crystals without moments, the gap's dE/d ln V was on average 1.0 eV from the measured one and its dE/dP 7 meV per GPa, though a soft crystal's error per GPa can be many times that."}, "notes": ["The remaining notes are on the crystal's structure and ground state.", "The gap in r²SCAN is typically 20 to 30% too narrow, by our tests."], "caution": "Some of these results are doubtful; see the notes after them.", "values": {"gap_slope_with_pressure_meV_per_GPa": 12.2, "gap_slope_with_log_volume_eV": -1.47, "least_direct_gap_slope_with_log_volume_eV": -1.47, "hydrostatic_bulk_modulus_GPa": 121}, "structure": {"cell": {"a": 5.797, "c": 35.323}, "sites": [["Ba", "2b", 0, 0, 0.25], ["Ba", "4e", 0, 0, 0.0535], ["Ba", "4f", "1/3", "2/3", 0.107], ["Ba", "4f", "1/3", "2/3", 0.6723], ["Sc", "4e", 0, 0, 0.1483], ["Sc", "4f", "1/3", "2/3", 0.0052], ["Sc", "4f", "1/3", "2/3", 0.5787], ["Al", "4f", "1/3", "2/3", 0.2011], ["O", "2c", "1/3", "2/3", 0.25], ["O", "12k", 0.166, 0.332, 0.6123], ["O", "12k", 0.1684, 0.3368, 0.1848], ["O", "12k", 0.4952, 0.9904, 0.5381]], "relaxed_in": "r²SCAN", "starting_structure": "a calculated one from the Materials Project"}, "ground_state": {"method": "r²SCAN", "program": "dft", "energy_above_hull_meV_per_atom": 0, "band_gap_eV": 2.85, "magnetic_order": "none"}, "notes_on_the_results": {"notes": ["With 2% less and more volume (steps of 0.02 in ln V), and the shape and atoms relaxed, the pressure changes by +2.52 and −2.31 GPa, which is a bulk modulus of 121 GPa. Each 1% of volume changes a by 0.34% and c by 0.32%.", "The r²SCAN gap changes by +30 meV when squeezed and by −29 meV when stretched, so dE/d ln V is −1.47 eV and dE/dP is 12.2 meV per GPa.", "The gap stays direct, so the least direct gap has nearly the same slope.", "Its elastic constants didn't settle whether the structure is mechanically stable, and these results are for it with its symmetry kept."]}, "run_times": {"this_property": ["r²SCAN relaxation in a fixed cell, 5 runs (68 atoms, 98 k-points): from 62 s (3 steps) to 96 s (5 steps) on 16 vCPUs (AMD EPYC), summing to 6.5 min.", "r²SCAN single point with band energies, 3 runs (68 atoms, 16 k-points, bands at 17 k-points): 21 to 26 s each on 16 vCPUs (AMD EPYC), summing to 70 s.", "Together these used 2.0 vCPU-hours."]}}